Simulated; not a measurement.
{"formula": "RbLi6TaO6", "space_group": "R-3m", "property": "electric field gradients and quadrupole couplings", "method": {"name": "r²SCAN", "program": "dft", "known_error": "In our tests on 74 crystals, 83 quadrupole couplings of various elements lay typically 10% from the measured ones, and within 25% four times in five, though small ones can be far off."}, "notes": ["The gradients are for atoms at rest. Vzz is the tensor's principal value of largest size. A coupling is the size of eQVzz/h, for the isotope's tabulated quadrupole moment Q (Stone, IAEA, INDC(NDS)-0833, 2021).", "Spin–orbit coupling is left out, which can move the gradients at and beside Ta. In our tests it moved some heavy elements' by next to nothing, and Bi's in Bi₂Se₃ by over half.", "The remaining notes are on the crystal's structure and ground state.", "In a wide-gap oxide of Ti, V, Nb, Ta, Mo or W, the gap in r²SCAN is typically 0 to 15% below the measured edge of absorption, by our tests."], "values": {"sites": {"Rb": {"Vzz_1e21_V_per_m2": -4.48, "asymmetry": 0.0, "isotope": "87Rb", "quadrupole_coupling_size_MHz": 14.5, "highest_NQR_line_MHz": 7.23}, "Li": {"Vzz_1e21_V_per_m2": 0.24, "asymmetry": 0.28, "Vzz_axis": "at 61° to its shortest bond (to O)", "isotope": "7Li", "quadrupole_coupling_size_MHz": 0.229, "highest_NQR_line_MHz": 0.116}, "Ta": {"Vzz_1e21_V_per_m2": 13.1, "asymmetry": 0.0, "isotope": "181Ta", "quadrupole_coupling_size_MHz": 1006, "highest_NQR_line_MHz": 216}, "O": {"Vzz_1e21_V_per_m2": 1.03, "asymmetry": 0.6, "isotope": "17O", "quadrupole_coupling_size_MHz": 0.64, "highest_NQR_line_MHz": 0.181}}}, "structure": {"cell": {"a": 8.238, "c": 7.244}, "sites": [["Rb", "3a", 0, 0, 0], ["Li", "18g", 0.3433, 0, 0.5], ["Ta", "3b", 0, 0, 0.5], ["O", "18h", 0.1183, 0.8817, 0.652]], "relaxed_in": "r²SCAN", "starting_structure": "a calculated one, made by putting other elements into a structure from the Materials Project or the Crystallography Open Database and relaxing it with the learned potential PET-OMat"}, "ground_state": {"method": "r²SCAN", "program": "dft", "energy_above_hull_meV_per_atom": 0, "magnetic_order": "none"}, "run_times": {"this_property": ["r²SCAN single point with electric field gradients (14 atoms, 7×7×7 k-mesh): 15 s on 4 vCPUs (Intel Xeon)."]}}